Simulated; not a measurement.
{"formula": "Li2AgNpS4", "space_group": "P2/m", "property": "electric field gradients and quadrupole couplings", "method": {"name": "r²SCAN", "program": "dft", "known_error": "In our tests on 74 crystals, none a known magnet or with a U, 83 quadrupole couplings lay typically 10% from the measured ones, but small ones can be far off, and in four salts with nearly degenerate d orbitals Fe's Mössbauer splittings were mostly 1.6 to 3 times too large."}, "notes": ["The gradients are for atoms at rest. Vzz is the tensor's principal value of largest size. A coupling is the size of eQVzz/h, for the isotope's tabulated quadrupole moment Q (Stone, IAEA, INDC(NDS)-0833, 2021). A site's number counts its element's sites in the structure's order.", "Spin–orbit coupling is left out, which can move the gradients at and beside Np. In our tests it moved some heavy elements' by next to nothing, and Bi's in Bi₂Se₃ by over half.", "The gradients are those of the magnetic state, whose order, uneven filling of the orbitals or slight distortion can give a site a gradient or an asymmetry that the structure's symmetry forbids. Where it makes a site's atoms differ, the largest is given. An NQR line leaves out the hyperfine field of that order, which would split it.", "The remaining notes are on the crystal's structure and ground state.", "A partly filled 5f shell has several states in r²SCAN, and a calculation can end in one that is up to 0.1 eV per atom above the lowest, with another gap and another ranking of the magnetic orders.", "The ground state's moments on neptunium are the spins alone, without the orbital moments that spin–orbit coupling brings. The real moments on neptunium, and their order, may be quite different, or they may vanish.", "r²SCAN puts the filled 5f levels of neptunium too high and the empty ones too low, which can close a gap, and then makes its magnetic order unreliable.", "r²SCAN can give a metal moments that are too large, or that the real one lacks, and can choose the wrong order."], "caution": "Some of these results are doubtful; see the notes after them.", "structure": {"cell": {"a": 6.272, "b": 3.935, "c": 6.514, "beta": 107.56}, "sites": [["Li", "1a", 0, 0, 0], ["Li", "1e", 0.5, 0.5, 0], ["Ag", "1f", 0, 0.5, 0.5], ["Np", "1g", 0.5, 0, 0.5], ["S", "2m", 0.2657, 0, 0.7605], ["S", "2n", 0.2523, 0.5, 0.253]], "relaxed_in": "r²SCAN", "starting_structure": "a calculated one from the Alexandria database"}, "values": {"sites": {"Li1": {"Vzz_1e21_V_per_m2": -0.07, "asymmetry": 0.4, "Vzz_axis": "towards a neighbouring S", "isotope": "7Li", "quadrupole_coupling_size_MHz": 0.063, "highest_NQR_line_MHz": 0.032}, "Li2": {"Vzz_1e21_V_per_m2": 0.02}, "Ag": {"Vzz_1e21_V_per_m2": -1.29, "asymmetry": 0.01}, "Np": {"Vzz_1e21_V_per_m2": null}, "S1": {"Vzz_1e21_V_per_m2": -4.0, "asymmetry": 0.53, "isotope": "33S", "quadrupole_coupling_size_MHz": 6.71, "highest_NQR_line_MHz": 3.51}, "S2": {"Vzz_1e21_V_per_m2": 4.28, "asymmetry": 0.05, "isotope": "33S", "quadrupole_coupling_size_MHz": 7.18, "highest_NQR_line_MHz": 3.59}}}, "ground_state": {"method": "r²SCAN", "program": "dft", "energy_above_hull_meV_per_atom": 64, "magnetic_order": "ferromagnetic", "kind_of_order_is_decided_in_this_method": false}, "notes_on_the_results": {"notes": ["In 10²¹ V/m², Vzz comes out as −21.5 (asymmetry 0.88) at Np. That isn't given as a value, since the f shell may be partly filled, and this calculation can't be relied on for which of its orbitals are filled.", "At Ag, S1 and S2, a coarser mesh of k-points may change the gradient by up to a quarter, or by 0.04 × 10²¹ V/m² where it is small.", "At Li2 the asymmetry comes out as 0.99, and 7Li's coupling and highest NQR line as 0.019 and 0.011 MHz. Only Vzz is given as a value, and it shows only that the gradient is near zero, since in a metal so small a one may be mostly the k-mesh's noise.", "Where the asymmetry is near 1, Vzz's sign and axis say little.", "The remaining notes are on the crystal's structure and ground state.", "The magnetic order is undecided, since the lowest states are too close to rank with confidence."]}, "run_times": {"this_property": ["r²SCAN single point with electric field gradients, 2 runs (8 atoms, spin-polarised): 90 s (1,170 k-points) and 5.4 min (2,574 k-points) on 16 vCPUs (Intel Xeon)."]}}